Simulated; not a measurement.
{"formula": "YFe3Si2", "space_group": "P6/mmm", "property": "electric field gradients and quadrupole couplings", "method": {"name": "r²SCAN", "program": "dft", "known_error": "In our tests on 74 crystals, none a known magnet or with a U, 83 quadrupole couplings lay typically 10% from the measured ones, but small ones can be far off, and in four salts with nearly degenerate d orbitals Fe's Mössbauer splittings were mostly 1.6 to 3 times too large."}, "notes": ["The gradients are for atoms at rest. Vzz is the tensor's principal value of largest size.", "The gradients are those of the magnetic state, whose order, uneven filling of the orbitals or slight distortion can give a site a gradient or an asymmetry that the structure's symmetry forbids. Where it makes a site's atoms differ, the largest is given.", "The remaining notes are on the crystal's structure and ground state.", "r²SCAN puts the magnetic metals Cr, Fe and Co too low in energy beside many of their compounds, so one that has been made can seem unstable, most of all where that element is among its competing phases.", "r²SCAN can give a metal moments that are too large, or that the real one lacks, and can choose the wrong order."], "caution": "Some of these results are doubtful; see the notes after them.", "structure": {"cell": {"a": 5.119, "c": 3.793}, "sites": [["Y", "1a", 0, 0, 0], ["Fe", "3g", 0.5, 0, 0.5], ["Si", "2c", "1/3", "2/3", 0]], "relaxed_in": "r²SCAN", "starting_structure": "a calculated one from the Alexandria database"}, "values": {"sites": {"Y": {"Vzz_1e21_V_per_m2": 0.02}, "Fe": {"Vzz_1e21_V_per_m2": -1.81, "asymmetry": 0.78, "Vzz_axis": "at right angles to c"}, "Si": {"Vzz_1e21_V_per_m2": -4.57, "asymmetry": 0.0}}}, "ground_state": {"method": "r²SCAN", "program": "dft", "energy_above_hull_meV_per_atom": 35, "magnetic_order": "antiferromagnetic"}, "notes_on_the_results": {"notes": ["By Löwdin's projections, Fe's d orbitals hold 6.82 electrons, and dxy + dx²−y² − (dxz + dyz)/2 − dz² is +0.04, with z along the axis of Vzz. These counts move charge from anions to cations, so they compare only between sites with like neighbours, and to about 0.03 electron. A positive imbalance makes Vzz more positive, but uneven p orbitals, which aren't counted, often outweigh it.", "At Y and Si, a coarser mesh of k-points may change the gradient by up to a quarter, or by 0.04 × 10²¹ V/m² where it is small.", "At Y the asymmetry comes out as 0.00. Only Vzz is given as a value, and it shows only that the gradient is near zero, since in a metal so small a one may be mostly the k-mesh's noise.", "The remaining notes are on the crystal's structure and ground state.", "The crystal lies 35 meV per atom above another structure of this formula, one from Alexandria in space group P6_3/mmc."]}, "run_times": {"this_property": ["r²SCAN single point with electric field gradients, 2 runs (12 atoms, spin-polarised): 22 s (700 k-points) and 27 s (1,323 k-points) on 16 vCPUs (Intel Xeon).", "r²SCAN single point (12 atoms, 700 k-points, spin-polarised): 28 s on 16 vCPUs (Intel Xeon).", "Together these used 21 vCPU-minutes."]}}